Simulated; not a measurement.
{"formula": "Sr3Ag3Sn", "space_group": "C2/m", "property": "Mössbauer parameters", "of": {"nucleus": "119Sn"}, "method": {"name": "r²SCAN", "program": "dft", "known_error": "In our tests its isomer shifts missed 27 measured ones by 0.12 mm/s on average, and its splittings were typically a quarter off, and too large for tin(II)."}, "notes": ["The parameters are for atoms at rest. Velocities are for the γ ray of 23.87 keV. The splitting has the sign of eQVzz, for the excited level's tabulated quadrupole moment Q of −132 mb (Stone, IAEA, INDC(NDS)-0833, 2021).", "The isomer shift is against CaSnO₃ or SnO₂, from the density at the nucleus by a straight line that is fitted to the measured shifts of 27 sites. How well it ranks similar crystals hasn't been tested.", "Spin–orbit coupling is left out, which can move the gradients at and beside Sn. In our tests it moved some heavy elements' by next to nothing, and Bi's in Bi₂Se₃ by over half."], "caution": "The crystal's structure or ground state is in some doubt; see the notes after the results.", "values": {"sites": {"Sn": {"isomer_shift_mm_per_s": 1.91, "quadrupole_splitting_mm_per_s": -0.54, "Vzz_1e21_V_per_m2": 6.56, "asymmetry": 0.04, "Vzz_axis": "towards a neighbouring Ag"}}}, "structure": {"cell": {"a": 11.796, "b": 4.736, "c": 16.914, "beta": 111.92}, "sites": [["Sr", "4i", 0.08, 0, 0.4071], ["Sr", "4i", 0.1015, 0, 0.9251], ["Sr", "4i", 0.2648, 0, 0.224], ["Ag", "4i", 0.3835, 0, 0.4383], ["Ag", "4i", 0.3934, 0, 0.9255], ["Ag", "4i", 0.4479, 0, 0.7767], ["Sn", "4i", 0.2302, 0, 0.6306]], "relaxed_in": "r²SCAN", "starting_structure": "a calculated one from the Alexandria database"}, "ground_state": {"method": "r²SCAN", "program": "dft", "energy_above_hull_meV_per_atom": 88, "magnetic_order": "none"}, "notes_on_the_results": {"notes": ["By Löwdin's projections, Sn's valence shell holds 1.41 s and 3.41 p electrons, of which the p orbital along the axis of Vzz holds 1.08 electrons, and the two across it 1.17 each on average. These counts move charge from anions to cations, so they compare only between sites with like neighbours, and to about 0.03 electron. In our tests an imbalance of under 0.2 electron followed the gradient poorly. In a few test crystals an s electron was worth about +3.6 mm/s of shift, and a p electron −0.4.", "The remaining notes are on the crystal's structure and ground state.", "The crystal's relaxation moved far from the starting structure."]}, "run_times": {"this_property": ["r²SCAN single point with electric field gradients, 2 runs (14 atoms): 18 s (225 k-points) and 64 s (480 k-points) on 16 vCPUs.", "r²SCAN single point (14 atoms, 225 k-points): 35 s on 16 vCPUs (Intel Xeon).", "Together these used 31 vCPU-minutes."]}}